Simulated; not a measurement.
{"formula": "K2BaRuO4", "space_group": "I-4m2", "property": "relaxed structure and formation energy", "method": {"name": "r²SCAN", "program": "dft", "known_error": "On oxides and halides in our tests, it missed measured formation enthalpies by 0.07 eV per atom and volumes by 1% on average. Its competing phases and elements may have used any of our builds. Put on one zero, their energies agreed within 0.13 meV per atom in nine of ten, but about one magnetic run in fifty ended in another state."}, "notes": ["A learned potential took the relaxation's first steps, and DFT finished it. No distortion of lower symmetry was looked for, except any that an order of spins or orbitals brings, so the crystal may be unstable against one.", "The hull is built from a list of measured and predicted phases of these elements, in the same method. Most of those were relaxed by a learned potential and then loosely by DFT, which in a few left the potential's cell as it was.", "In our tests the cohesive energies of 22 transition metals missed by 0.4 eV per atom on average, and a compound carries its elements' errors in proportion.", "A label such as K1 counts that element's sites, in the structure's order.", "The formation energy is relative to bcc K, bcc Ba, hcp Ru and O₂ molecules.", "Our list of phases has no other structure of this formula, so none was compared.", "The calculation leaves out spin–orbit coupling, which is strong on Ru, and can change or remove the moments, and with them the order and any gap.", "r²SCAN can choose the wrong magnetic order, or give one to a crystal that really has none."], "caution": "Some of these results are doubtful; see the notes after them.", "values": {"formation_energy_eV_per_atom": -1.769, "energy_above_hull_meV_per_atom": 52, "cohesive_energy_eV_per_atom": 4.44, "band_gap_eV": 0.17, "gap_is_direct": false, "least_direct_gap_eV": 0.26, "density_g_per_cm3": 4.53, "volume_Å3_per_atom": 17.42, "magnetic_order": "ferromagnetic", "kind_of_order_is_decided_in_this_method": true, "net_moment_μB_per_formula_unit": 2.0, "dimensions_of_bonding": 3, "is_polar": false, "nearest_neighbours_Å": {"Ru–O": 1.88, "K–O": 2.56, "Ba–O": 2.86}, "neighbours": {"K1": "8 O at 2.86 Å [distorted KO₈ cube]", "K2": "4 O at 2.56 Å [KO₄ square]", "Ba": "8 O at 2.86 Å [distorted BaO₈ cube]", "Ru": "4 O at 1.88 Å [RuO₄ square]", "O": "1 Ru at 1.88 Å, 3 K (1 at 2.56 and 2 at 2.86 Å) and 2 Ba at 2.86 Å"}, "shortest_distances_of_other_pairs_Å": {"K–Ba": 3.54, "K–Ru": 3.54, "K–K": 3.6, "Ba–Ru": 3.6}, "lowest_mixture_of_other_formulas": [{"formula": "KBa3RuO6", "space_group": "R-3c", "share_of_atoms": 0.458, "formation_energy_eV_per_atom": -2.312, "structure_is_by_analogy": true}, {"formula": "K3RuO4", "space_group": "P-1", "share_of_atoms": 0.333, "formation_energy_eV_per_atom": -1.488, "structure_is_by_analogy": true}, {"formula": "K4RuO4", "space_group": "I4/m", "share_of_atoms": 0.188, "formation_energy_eV_per_atom": -1.415, "structure_is_from": "our own calculations"}, {"formula": "Ru", "share_of_atoms": 0.021}], "energy_above_that_mixture_meV_per_atom": 52}, "structure": {"cell": {"a": 6.279, "c": 7.07}, "sites": [["K", "2a", 0, 0, 0], ["K", "2c", 0, 0.5, 0.25], ["Ba", "2b", 0, 0, 0.5], ["Ru", "2d", 0, 0.5, 0.75], ["O", "8h", 0.2882, 0.7882, 0.25]], "relaxed_in": "r²SCAN", "before_relaxation": {"source": "a calculated one from the Alexandria database", "space_group": "I-4m2", "cell": {"a": 6.359, "c": 7.225}, "sites": [["K", "2a", 0, 0, 0], ["K", "2c", 0, 0.5, 0.25], ["Ba", "2b", 0, 0, 0.5], ["Ru", "2d", 0, 0.5, 0.75], ["O", "8h", 0.288, 0.788, 0.25]]}}, "notes_on_the_results": {"notes": ["Through its 8 O, Ba shares edges with 4 Ru, and corners with 8 Ba. Through its 4 O, Ru shares edges with 4 Ba. That count leaves out K.", "The band gap is indirect, from the zone-boundary point k = (0.5, 0.5, 0) to the zone-boundary point k = (0, 0, 1). Both edges of the gap belong to the majority spin. The least direct gap within one spin lies at the zone-boundary point k = (0, 0, 1). Here k is in the reciprocal axes of the conventional cell.", "Without a U, the gap in r²SCAN of a compound with moments on an open d shell can be several times too narrow."]}, "run_times": {"relaxation_and_ground_state": ["The learned potential PET-MAD, first guess at the structure, which DFT may not use (8 atoms): 17 s on 4 vCPUs (AMD EPYC).", "r²SCAN single point, 13 runs: from 7 s (8 atoms, 5×5×5 k-mesh, light settings) to 25 s (8 atoms, 128 k-points, spin-polarised, light settings) on 4 vCPUs (Intel Xeon), summing to 3.9 min.", "r²SCAN single point, 5 runs (spin-polarised): from 12 s (16 atoms, 64 k-points, light settings) to 58 s (16 atoms, 216 k-points) on 16 vCPUs (Intel Xeon), summing to 2.7 min.", "r²SCAN relaxation (8 atoms, 5×5×5 k-mesh, spin-polarised, 4 steps): 16 s on 4 vCPUs (Intel Xeon).", "r²SCAN single point with band energies (8 atoms, 432 k-points, bands at 94 k-points, spin-polarised): 26 s on 16 vCPUs (Intel Xeon).", "r²SCAN single point with band energies (8 atoms, 432 k-points, bands at 15 k-points, spin-polarised): 22 s on 4 vCPUs (Intel Xeon).", "Together these used 69 vCPU-minutes."]}}